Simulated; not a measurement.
{"formula": "Cs", "space_group": "Im-3m", "property": "relaxed structure and ground state", "method": {"name": "PBEsol", "program": "dft", "in_general": "The crystal is relaxed with density functional theory in a plane-wave PAW code, using PBEsol, a GGA functional, with spin. DFT starts from a learned potential's guess (PET-MAD or PET-OMat) where that lies near the starting structure, and from the starting structure too where the guess goes far. A few collinear magnetic orders are tried wherever a moment survives, and the relaxation keeps the starting symmetry unless such an order lowers it. All this is at 0 K, for perfectly ordered crystals, without zero-point energy, spin–orbit coupling, a Hubbard U or long-range dispersion forces."}, "structure": {"cell": {"a": 6.005}, "sites": [["Cs", "2a", 0, 0, 0]], "relaxed_in": "PBEsol", "starting_structure": "a measured one from the Crystallography Open Database", "before_relaxation": {"space_group": "Im-3m", "cell": {"a": 6.067}, "sites": [["Cs", "2a", 0, 0, 0]]}}, "values": {"volume_Å3_per_atom": 108.29, "density_g_per_cm3": 2.04, "formation_energy_eV_per_atom": 0.0, "band_gap_eV": 0.0, "magnetic_order": "none"}, "measured": ["Measured at 78 K: a = 6.067 Å (Barrett, Acta Crystallographica, 1956; COD 9011011). The relaxed volume is 3.0% smaller."], "notes_on_the_results": {"notes": ["Relaxed Cs: space group Im-3m, 1 atom in the primitive cell, 108.29 Å³ per atom, 2.04 g/cm³", "Neighbours: Cs has 8 Cs at 5.20 Å [cube].", "Formation energy: 0.000 eV per atom, from bcc Cs (space group Im-3m).", "Magnetism: no moments survive from a start with parallel spins.", "Band gap (PBEsol): none, so it is a metal. The density of states at the Fermi level, averaged over about 0.1 eV, is 1.35 per eV per atom."]}, "run_times": {"this_calculation": ["PBEsol single point (1 atom, 5×5×5 k-mesh, spin-polarised): 4 s on 4 vCPUs (AMD EPYC).", "PBEsol relaxation, 2 runs (1 atom): 6 s (10×10×10 k-mesh, 6 steps) and 8 s (13×13×13 k-mesh, 4 steps) on 4 vCPUs (AMD EPYC).", "PBEsol single point with band energies (1 atom, 8×8×8 k-mesh, bands at 96 k-points): 5 s on 4 vCPUs (AMD EPYC).", "Together these used 92 vCPU-seconds."]}}